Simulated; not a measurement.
{"material": "amorphous Nb₀.₇Al₀.₃O₂.₂ on 4H-SiC", "family": "amorphous insulators on GaN and silicon carbide", "design": {"channel": "4H-SiC", "host": "Nb", "guest": "Al", "share": 0.3, "nitrogen": 0}, "what": "one periodic stack of amorphous Nb₀.₇Al₀.₃O₂.₂ and 4H-SiC(0001), with two interfaces", "formula": "Al9Nb21C120H24O78Si120", "method": "Quenched from the melt with the learned potential PET-MAD, and partly relaxed in r²SCAN with the channel's inner planes held. The barriers use this stack's line-up, HSE06 edges for the channel, and dielectric-dependent PBE0 edges for the vibrating glass. The channel is two mirrored halves, whose backs are capped with hydrogen and face each other across a gap.", "check_against_measurements": {"summary": "Barriers for holes were compared with 18 photoemission values from three groups, mostly of simple oxides on GaN. A change of insulator within one group's values was 0.63 eV off, against 1.03 eV for predicting no change, but among the metal oxides alone it was hardly better than predicting no change. Barriers for electrons failed the same check (1.6 eV off, no better than no change), and oxynitrides, the interface's own dipole and the other properties are unchecked.", "properties": {"barrier for holes": {"bar": "missed, with an error in a change of 0.63 eV, where 0.5 was allowed and predicting no change gives 1.03", "least_change_taken_as_resolved": "0.65 eV"}}, "failed": {"barrier for electrons": "an error in a change of 1.63 eV, against a bar of 0.50 and 1.60 for predicting no change"}}, "known_limit": "Against 12 measured cases on GaN and SiC, ten of this method's conduction edges were within about 0.8 eV, as often high as low. MgO's was about 3 eV too low, and that of an oxide of Al and Ti 1.5 eV too high. So a change in the barrier for electrons between insulators was no better than predicting none.", "caveats": ["By our own rule, a cell is partly crystallised if its cations' strongest Bragg peak is over half a perfect crystal's. Glassy ones have 0.15 to 0.4 of it, and some lie between.", "The hybrid's gaps of these glasses can miss those of real films by about 2 eV either way. Silica's is 9.9 eV against a measured 8.9 (Afanas'ev and Stesmans, 2000), and MgO's barriers on GaN are 2.3 eV for holes and 0.1 for electrons, against a measured 1.2 and 2.8 (Supardan and colleagues, 2019)."], "quench_ps": 13.8, "partly_crystallised": false, "strongest_bragg_peak_of_the_cations": 0.256, "barriers_ev": {"electrons": -0.1, "holes": 2.761}, "r2scan_gap_at_one_k_point_ev": 1.098, "largest_force_left_ev_angstrom": 0.308, "structure_from_learned_potential": {"lattice_angstrom": [[9.228, 5.328, 0.0], [-9.228, 5.328, 0.0], [0.0, 0.0, 46.596]], "sites_fractional": [["Si", 0.0053, 0.5064, 0.588], ["Si", 0.1661, 0.8335, 0.5875], ["Si", 0.0008, 0.0043, 0.5885], ["Si", 0.1695, 0.3383, 0.5889], ["Si", 0.3397, 0.6768, 0.5886], ["Si", 0.3312, 0.167, 0.5893], ["Si", 0.502, 0.5036, 0.5859], ["Si", 0.6674, 0.8361, 0.5865], ["Si", 0.5073, 0.0057, 0.5869], ["Si", 0.6686, 0.335, 0.5884], ["Si", 0.8313, 0.6712, 0.588], ["Si", 0.8391, 0.1769, 0.5889], ["C", 0.171, 0.6712, 0.5743], ["C", 0.3352, 0.0021, 0.5754], ["C", 0.1681, 0.1712, 0.5748], ["C", 0.3344, 0.5051, 0.5752], ["C", 0.5032, 0.8383, 0.5733], ["C", 0.5, 0.3335, 0.5753], ["C", 0.6674, 0.67, 0.573], ["C", 0.8348, 0.0056, 0.5754], ["C", 0.6718, 0.1724, 0.574], ["C", 0.8349, 0.5043, 0.5755], ["C", 0.0003, 0.8363, 0.5748], ["C", 0.0049, 0.3386, 0.5744], ["Si", 0.1676, 0.6673, 0.5341], ["Si", 0.3335, 0.0003, 0.5345], ["Si", 0.1668, 0.1677, 0.5344], ["Si", 0.3328, 0.5008, 0.5343], ["Si", 0.5002, 0.8339, 0.5336], ["Si", 0.4998, 0.3327, 0.5344], ["Si", 0.6669, 0.6673, 0.5334], ["Si", 0.8337, 0.0015, 0.5345], ["Si", 0.6679, 0.1677, 0.534], ["Si", 0.8334, 0.5006, 0.5346], ["Si", 0.9999, 0.8337, 0.5343], ["Si", 0.0008, 0.3338, 0.5342], ["C", 0.1667, 0.5, 0.5207], ["C", 0.3333, 0.8333, 0.5207], ["C", 0.1667, 1.0, 0.5207], ["C", 0.3333, 0.3333, 0.5207], ["C", 0.5, 0.6667, 0.5207], ["C", 0.5, 0.1667, 0.5207], ["C", 0.6667, 0.5, 0.5207], ["C", 0.8333, 0.8333, 0.5207], ["C", 0.6667, 1.0, 0.5207], ["C", 0.8333, 0.3333, 0.5207], ["C", 0.0, 0.6667, 0.5207], ["C", 0.0, 0.1667, 0.5207], ["Si", 0.1667, 0.5, 0.4801], ["Si", 0.3333, 0.8333, 0.4801], ["Si", 0.1667, 1.0, 0.4801], ["Si", 0.3333, 0.3333, 0.4801], ["Si", 0.5, 0.6667, 0.4801], ["Si", 0.5, 0.1667, 0.4801], ["Si", 0.6667, 0.5, 0.4801], ["Si", 0.8333, 0.8333, 0.4801], ["Si", 0.6667, 1.0, 0.4801], ["Si", 0.8333, 0.3333, 0.4801], ["Si", 0.0, 0.6667, 0.4801], ["Si", 0.0, 0.1667, 0.4801], ["C", 0.1667, 0.6667, 0.4665], ["C", 0.3333, 0.0, 0.4665], ["C", 0.1667, 0.1667, 0.4665], ["C", 0.3333, 0.5, 0.4665], ["C", 0.5, 0.8333, 0.4665], ["C", 0.5, 0.3333, 0.4665], ["C", 0.6667, 0.6667, 0.4665], ["C", 0.8333, 0.0, 0.4665], ["C", 0.6667, 0.1667, 0.4665], ["C", 0.8333, 0.5, 0.4665], ["C", 0.0, 0.8333, 0.4665], ["C", 0.0, 0.3333, 0.4665], ["Si", 0.1667, 0.6667, 0.426], ["Si", 0.3333, 0.0, 0.426], ["Si", 0.1667, 0.1667, 0.426], ["Si", 0.3333, 0.5, 0.426], ["Si", 0.5, 0.8333, 0.426], ["Si", 0.5, 0.3333, 0.426], ["Si", 0.6667, 0.6667, 0.426], ["Si", 0.8333, 0.0, 0.426], ["Si", 0.6667, 0.1667, 0.426], ["Si", 0.8333, 0.5, 0.426], ["Si", 0.0, 0.8333, 0.426], ["Si", 0.0, 0.3333, 0.426], ["C", 1.0, 0.5, 0.4126], ["C", 0.1667, 0.8333, 0.4126], ["C", 0.0, 0.0, 0.4126], ["C", 0.1667, 0.3333, 0.4126], ["C", 0.3333, 0.6667, 0.4126], ["C", 0.3333, 0.1667, 0.4126], ["C", 0.5, 0.5, 0.4126], ["C", 0.6667, 0.8333, 0.4126], ["C", 0.5, 1.0, 0.4126], ["C", 0.6667, 0.3333, 0.4126], ["C", 0.8333, 0.6667, 0.4126], ["C", 0.8333, 0.1667, 0.4126], ["Si", 1.0, 0.5, 0.372], ["Si", 0.1667, 0.8333, 0.372], ["Si", 0.0, 0.0, 0.372], ["Si", 0.1667, 0.3333, 0.372], ["Si", 0.3333, 0.6667, 0.372], ["Si", 0.3333, 0.1667, 0.372], ["Si", 0.5, 0.5, 0.372], ["Si", 0.6667, 0.8333, 0.372], ["Si", 0.5, 1.0, 0.372], ["Si", 0.6667, 0.3333, 0.372], ["Si", 0.8333, 0.6667, 0.372], ["Si", 0.8333, 0.1667, 0.372], ["C", 0.1667, 0.6667, 0.3584], ["C", 0.3333, 0.0, 0.3584], ["C", 0.1667, 0.1667, 0.3584], ["C", 0.3333, 0.5, 0.3584], ["C", 0.5, 0.8333, 0.3584], ["C", 0.5, 0.3333, 0.3584], ["C", 0.6667, 0.6667, 0.3584], ["C", 0.8333, 0.0, 0.3584], ["C", 0.6667, 0.1667, 0.3584], ["C", 0.8333, 0.5, 0.3584], ["C", 0.0, 0.8333, 0.3584], ["C", 0.0, 0.3333, 0.3584], ["H", 0.1667, 0.6667, 0.3355], ["H", 0.3333, 0.0, 0.3355], ["H", 0.1667, 0.1667, 0.3355], ["H", 0.3333, 0.5, 0.3355], ["H", 0.5, 0.8333, 0.3355], ["H", 0.5, 0.3333, 0.3355], ["H", 0.6667, 0.6667, 0.3355], ["H", 0.8333, 0.0, 0.3355], ["H", 0.6667, 0.1667, 0.3355], ["H", 0.8333, 0.5, 0.3355], ["H", 0.0, 0.8333, 0.3355], ["H", 0.0, 0.3333, 0.3355], ["Si", 0.9982, 0.4976, 0.9996], ["Si", 0.1676, 0.8375, 0.9976], ["Si", 0.001, 0.9991, 0.0021], ["Si", 0.1642, 0.3322, 0.0005], ["Si", 0.3312, 0.6686, 0.9996], ["Si", 0.3318, 0.1669, 0.0001], ["Si", 0.4952, 0.4954, 0.0017], ["Si", 0.6668, 0.8319, 0.9995], ["Si", 0.4977, 0.9954, 0.9976], ["Si", 0.6652, 0.3314, 0.9985], ["Si", 0.8303, 0.6636, 0.9989], ["Si", 0.8309, 0.1593, 0.9977], ["C", 0.1643, 0.6685, 0.0127], ["C", 0.333, 0.0001, 0.0126], ["C", 0.1663, 0.1677, 0.0144], ["C", 0.3303, 0.5003, 0.0135], ["C", 0.5001, 0.8319, 0.0131], ["C", 0.4988, 0.3305, 0.0141], ["C", 0.6641, 0.6642, 0.0133], ["C", 0.8326, 0.9976, 0.0136], ["C", 0.6656, 0.1637, 0.0112], ["C", 0.8321, 0.498, 0.013], ["C", 0.999, 0.8299, 0.0128], ["C", 0.9961, 0.3289, 0.0127], ["Si", 0.1661, 0.6676, 0.0534], ["Si", 0.3334, 0.9998, 0.0534], ["Si", 0.1668, 0.1672, 0.0544], ["Si", 0.3328, 0.5004, 0.0541], ["Si", 0.5001, 0.8332, 0.0536], ["Si", 0.5, 0.3324, 0.0542], ["Si", 0.6663, 0.6665, 0.0539], ["Si", 0.8329, 0.9999, 0.054], ["Si", 0.6664, 0.166, 0.0528], ["Si", 0.8331, 0.4997, 0.0535], ["Si", 0.0001, 0.832, 0.0537], ["Si", 0.9987, 0.3321, 0.0536], ["C", 0.1667, 0.5, 0.0674], ["C", 0.3333, 0.8333, 0.0674], ["C", 0.1667, 1.0, 0.0674], ["C", 0.3333, 0.3333, 0.0674], ["C", 0.5, 0.6667, 0.0674], ["C", 0.5, 0.1667, 0.0674], ["C", 0.6667, 0.5, 0.0674], ["C", 0.8333, 0.8333, 0.0674], ["C", 0.6667, 1.0, 0.0674], ["C", 0.8333, 0.3333, 0.0674], ["C", 0.0, 0.6667, 0.0674], ["C", 0.0, 0.1667, 0.0674], ["Si", 0.1667, 0.5, 0.1081], ["Si", 0.3333, 0.8333, 0.1081], ["Si", 0.1667, 1.0, 0.1081], ["Si", 0.3333, 0.3333, 0.1081], ["Si", 0.5, 0.6667, 0.1081], ["Si", 0.5, 0.1667, 0.1081], ["Si", 0.6667, 0.5, 0.1081], ["Si", 0.8333, 0.8333, 0.1081], ["Si", 0.6667, 1.0, 0.1081], ["Si", 0.8333, 0.3333, 0.1081], ["Si", 0.0, 0.6667, 0.1081], ["Si", 0.0, 0.1667, 0.1081], ["C", 0.1667, 0.6667, 0.1216], ["C", 0.3333, 0.0, 0.1216], ["C", 0.1667, 0.1667, 0.1216], ["C", 0.3333, 0.5, 0.1216], ["C", 0.5, 0.8333, 0.1216], ["C", 0.5, 0.3333, 0.1216], ["C", 0.6667, 0.6667, 0.1216], ["C", 0.8333, 0.0, 0.1216], ["C", 0.6667, 0.1667, 0.1216], ["C", 0.8333, 0.5, 0.1216], ["C", 0.0, 0.8333, 0.1216], ["C", 0.0, 0.3333, 0.1216], ["Si", 0.1667, 0.6667, 0.1621], ["Si", 0.3333, 0.0, 0.1621], ["Si", 0.1667, 0.1667, 0.1621], ["Si", 0.3333, 0.5, 0.1621], ["Si", 0.5, 0.8333, 0.1621], ["Si", 0.5, 0.3333, 0.1621], ["Si", 0.6667, 0.6667, 0.1621], ["Si", 0.8333, 0.0, 0.1621], ["Si", 0.6667, 0.1667, 0.1621], ["Si", 0.8333, 0.5, 0.1621], ["Si", 0.0, 0.8333, 0.1621], ["Si", 0.0, 0.3333, 0.1621], ["C", 1.0, 0.5, 0.1755], ["C", 0.1667, 0.8333, 0.1755], ["C", 0.0, 0.0, 0.1755], ["C", 0.1667, 0.3333, 0.1755], ["C", 0.3333, 0.6667, 0.1755], ["C", 0.3333, 0.1667, 0.1755], ["C", 0.5, 0.5, 0.1755], ["C", 0.6667, 0.8333, 0.1755], ["C", 0.5, 1.0, 0.1755], ["C", 0.6667, 0.3333, 0.1755], ["C", 0.8333, 0.6667, 0.1755], ["C", 0.8333, 0.1667, 0.1755], ["Si", 1.0, 0.5, 0.2161], ["Si", 0.1667, 0.8333, 0.2161], ["Si", 0.0, 0.0, 0.2161], ["Si", 0.1667, 0.3333, 0.2161], ["Si", 0.3333, 0.6667, 0.2161], ["Si", 0.3333, 0.1667, 0.2161], ["Si", 0.5, 0.5, 0.2161], ["Si", 0.6667, 0.8333, 0.2161], ["Si", 0.5, 1.0, 0.2161], ["Si", 0.6667, 0.3333, 0.2161], ["Si", 0.8333, 0.6667, 0.2161], ["Si", 0.8333, 0.1667, 0.2161], ["C", 0.1667, 0.6667, 0.2297], ["C", 0.3333, 0.0, 0.2297], ["C", 0.1667, 0.1667, 0.2297], ["C", 0.3333, 0.5, 0.2297], ["C", 0.5, 0.8333, 0.2297], ["C", 0.5, 0.3333, 0.2297], ["C", 0.6667, 0.6667, 0.2297], ["C", 0.8333, 0.0, 0.2297], ["C", 0.6667, 0.1667, 0.2297], ["C", 0.8333, 0.5, 0.2297], ["C", 0.0, 0.8333, 0.2297], ["C", 0.0, 0.3333, 0.2297], ["H", 0.1667, 0.6667, 0.2526], ["H", 0.3333, 0.0, 0.2526], ["H", 0.1667, 0.1667, 0.2526], ["H", 0.3333, 0.5, 0.2526], ["H", 0.5, 0.8333, 0.2526], ["H", 0.5, 0.3333, 0.2526], ["H", 0.6667, 0.6667, 0.2526], ["H", 0.8333, 0.0, 0.2526], ["H", 0.6667, 0.1667, 0.2526], ["H", 0.8333, 0.5, 0.2526], ["H", 0.0, 0.8333, 0.2526], ["H", 0.0, 0.3333, 0.2526], ["O", 0.3745, 0.2642, 0.7146], ["O", 0.005, 0.4847, 0.9646], ["Nb", 0.7698, 0.9791, 0.9331], ["Nb", 0.1283, 0.0097, 0.9352], ["Al", 0.1536, 0.079, 0.6453], ["Al", 0.6576, 0.498, 0.9508], ["O", 0.0175, 0.9993, 0.9673], ["Al", 0.6652, 0.6497, 0.759], ["O", 0.8539, 0.1132, 0.7603], ["O", 0.0496, 0.8562, 0.9064], ["O", 0.0676, 0.6391, 0.6838], ["Nb", 0.6953, 0.2211, 0.6556], ["O", 0.4837, 0.9722, 0.9633], ["O", 0.8278, 0.5685, 0.8833], ["O", 0.0288, 0.0414, 0.798], ["O", 0.8567, 0.2103, 0.6238], ["O", 0.1167, 0.8245, 0.7939], ["O", 0.6409, 0.4099, 0.8382], ["O", 0.1726, 0.0834, 0.7523], ["O", 0.5805, 0.0296, 0.7354], ["Nb", 0.521, 0.8578, 0.6495], ["O", 0.4885, 0.4749, 0.9662], ["O", 0.5627, 0.5478, 0.8672], ["O", 0.345, 0.6988, 0.7138], ["O", 0.3641, 0.6168, 0.87], ["O", 0.1869, 0.2022, 0.6732], ["O", 0.5346, 0.0129, 0.6216], ["O", 0.5618, 0.2541, 0.8897], ["O", 0.4479, 0.7766, 0.9132], ["O", 0.6667, 0.321, 0.6234], ["Al", 0.0146, 0.3754, 0.6437], ["O", 0.2698, 0.9535, 0.7168], ["O", 0.362, 0.8621, 0.6699], ["Al", 0.3235, 0.3341, 0.9453], ["O", 0.81, 0.6503, 0.9642], ["O", 0.0211, 0.5124, 0.6223], ["Al", 0.6378, 0.4413, 0.8838], ["O", 0.1163, 0.9444, 0.8497], ["O", 0.5067, 0.5105, 0.621], ["O", 0.4467, 0.4671, 0.6725], ["O", 0.592, 0.9536, 0.7932], ["O", 0.5883, 0.4923, 0.9166], ["O", 0.685, 0.7876, 0.9084], ["Nb", 0.6455, 0.6374, 0.6482], ["O", 0.316, 0.1763, 0.9649], ["Nb", 0.1564, 0.5322, 0.7126], ["O", 0.2667, 0.6347, 0.8041], ["O", 0.584, 0.7496, 0.6708], ["O", 0.827, 0.1313, 0.9626], ["O", 0.8563, 0.7441, 0.8399], ["O", 0.154, 0.8191, 0.6228], ["O", 0.3339, 0.483, 0.9229], ["O", 0.6701, 0.5697, 0.7913], ["O", 0.159, 0.4575, 0.6711], ["O", 0.1858, 0.6719, 0.919], ["Nb", 0.3023, 0.7392, 0.8825], ["O", 0.1759, 0.3413, 0.9647], ["O", 0.8058, 0.6761, 0.6226], ["Nb", 0.1627, 0.995, 0.8131], ["O", 0.952, 0.5123, 0.8007], ["O", 0.0318, 0.3739, 0.9096], ["Nb", 0.5312, 0.0675, 0.8892], ["O", 0.3705, 0.1321, 0.8124], ["Nb", 0.9831, 0.7456, 0.8732], ["Nb", 0.6711, 0.6111, 0.83], ["O", 0.9932, 0.0349, 0.7157], ["Al", 0.264, 0.3802, 0.6608], ["Nb", 0.1682, 0.7989, 0.6628], ["O", 0.6809, 0.8408, 0.9643], ["O", 0.8743, 0.3346, 0.6699], ["Nb", 0.9557, 0.0158, 0.7573], ["O", 0.0051, 0.0084, 0.6231], ["O", 0.6626, 0.2303, 0.7846], ["Nb", 0.5508, 0.4112, 0.6993], ["O", 0.1671, 0.3887, 0.7268], ["O", 0.568, 0.7118, 0.8228], ["O", 0.5955, 0.2711, 0.6833], ["O", 0.6238, 0.1398, 0.8461], ["O", 0.4203, 0.9074, 0.8612], ["O", 0.3112, 0.1543, 0.624], ["O", 0.6608, 0.3464, 0.9639], ["Nb", 0.5044, 0.6282, 0.9018], ["O", 0.1285, 0.9479, 0.6726], ["Nb", 0.4697, 0.7569, 0.7947], ["Nb", 0.3918, 0.8851, 0.7297], ["O", 0.0809, 0.5902, 0.7448], ["Nb", 0.1374, 0.4837, 0.9367], ["Nb", 0.1916, 0.0877, 0.7125], ["O", 0.6505, 0.0334, 0.6686], ["Nb", 0.5777, 0.2288, 0.8195], ["O", 0.5207, 0.6868, 0.7636], ["O", 0.3178, 0.6744, 0.9647], ["O", 0.6562, 0.8233, 0.6217], ["O", 0.8248, 0.8207, 0.7565], ["O", 0.6304, 0.5284, 0.7308], ["O", 0.3613, 0.9594, 0.9118], ["Al", 0.3359, 0.8312, 0.9434], ["O", 0.6839, 0.0589, 0.906], ["O", 0.3651, 0.7078, 0.6233], ["O", 0.1182, 0.6946, 0.8627], ["O", 0.7162, 0.5646, 0.675], ["Al", 0.6837, 0.0935, 0.768], ["O", 0.1667, 0.3448, 0.6251], ["O", 0.2335, 0.1855, 0.9183], ["Nb", 0.1093, 0.6416, 0.7852], ["O", 0.3421, 0.8265, 0.7659], ["O", 0.9446, 0.022, 0.9197], ["O", 0.1851, 0.8618, 0.9615]]}, "structure_after_r2scan": {"lattice_angstrom": [[9.228, 5.328, 0.0], [-9.228, 5.328, 0.0], [0.0, 0.0, 46.596]], "sites_fractional": [["Si", 0.0072, 0.5068, 0.5889], ["Si", 0.1664, 0.8368, 0.5861], ["Si", 0.0003, 0.0006, 0.5887], ["Si", 0.1665, 0.3328, 0.5892], ["Si", 0.3352, 0.6762, 0.5896], ["Si", 0.3308, 0.165, 0.5893], ["Si", 0.5007, 0.5016, 0.5869], ["Si", 0.6663, 0.8342, 0.5865], ["Si", 0.506, 0.0047, 0.5879], ["Si", 0.6664, 0.3335, 0.5877], ["Si", 0.8335, 0.671, 0.5878], ["Si", 0.8371, 0.174, 0.5884], ["C", 0.1691, 0.6709, 0.5746], ["C", 0.337, 0.0025, 0.5748], ["C", 0.167, 0.1687, 0.5749], ["C", 0.3329, 0.5042, 0.5767], ["C", 0.5008, 0.8362, 0.5743], ["C", 0.4987, 0.3332, 0.5752], ["C", 0.6669, 0.6679, 0.5737], ["C", 0.8342, 0.0036, 0.5757], ["C", 0.6697, 0.1699, 0.5741], ["C", 0.8362, 0.503, 0.5762], ["C", 0.9991, 0.8347, 0.5738], ["C", 0.004, 0.3383, 0.575], ["Si", 0.1672, 0.667, 0.534], ["Si", 0.3344, 0.0007, 0.5342], ["Si", 0.1666, 0.1671, 0.5344], ["Si", 0.3327, 0.5008, 0.5347], ["Si", 0.4995, 0.8336, 0.5339], ["Si", 0.4992, 0.3326, 0.5343], ["Si", 0.6668, 0.6668, 0.5336], ["Si", 0.8338, 0.001, 0.5345], ["Si", 0.6672, 0.1669, 0.5339], ["Si", 0.8342, 0.5005, 0.5346], ["Si", 0.9993, 0.8334, 0.5338], ["Si", 0.0008, 0.3341, 0.5343], ["C", 0.1667, 0.5, 0.5207], ["C", 0.3333, 0.8333, 0.5207], ["C", 0.1667, 1.0, 0.5207], ["C", 0.3333, 0.3333, 0.5207], ["C", 0.5, 0.6667, 0.5207], ["C", 0.5, 0.1667, 0.5207], ["C", 0.6667, 0.5, 0.5207], ["C", 0.8333, 0.8333, 0.5207], ["C", 0.6667, 1.0, 0.5207], ["C", 0.8333, 0.3333, 0.5207], ["C", 0.0, 0.6667, 0.5207], ["C", 0.0, 0.1667, 0.5207], ["Si", 0.1667, 0.5, 0.4801], ["Si", 0.3333, 0.8333, 0.4801], ["Si", 0.1667, 1.0, 0.4801], ["Si", 0.3333, 0.3333, 0.4801], ["Si", 0.5, 0.6667, 0.4801], ["Si", 0.5, 0.1667, 0.4801], ["Si", 0.6667, 0.5, 0.4801], ["Si", 0.8333, 0.8333, 0.4801], ["Si", 0.6667, 1.0, 0.4801], ["Si", 0.8333, 0.3333, 0.4801], ["Si", 0.0, 0.6667, 0.4801], ["Si", 0.0, 0.1667, 0.4801], ["C", 0.1667, 0.6667, 0.4665], ["C", 0.3333, 0.0, 0.4665], ["C", 0.1667, 0.1667, 0.4665], ["C", 0.3333, 0.5, 0.4665], ["C", 0.5, 0.8333, 0.4665], ["C", 0.5, 0.3333, 0.4665], ["C", 0.6667, 0.6667, 0.4665], ["C", 0.8333, 0.0, 0.4665], ["C", 0.6667, 0.1667, 0.4665], ["C", 0.8333, 0.5, 0.4665], ["C", 0.0, 0.8333, 0.4665], ["C", 0.0, 0.3333, 0.4665], ["Si", 0.1667, 0.6667, 0.426], ["Si", 0.3333, 0.0, 0.426], ["Si", 0.1667, 0.1667, 0.426], ["Si", 0.3333, 0.5, 0.426], ["Si", 0.5, 0.8333, 0.426], ["Si", 0.5, 0.3333, 0.426], ["Si", 0.6667, 0.6667, 0.426], ["Si", 0.8333, 0.0, 0.426], ["Si", 0.6667, 0.1667, 0.426], ["Si", 0.8333, 0.5, 0.426], ["Si", 0.0, 0.8333, 0.426], ["Si", 0.0, 0.3333, 0.426], ["C", 1.0, 0.5, 0.4126], ["C", 0.1667, 0.8333, 0.4126], ["C", 0.0, 0.0, 0.4126], ["C", 0.1667, 0.3333, 0.4126], ["C", 0.3333, 0.6667, 0.4126], ["C", 0.3333, 0.1667, 0.4126], ["C", 0.5, 0.5, 0.4126], ["C", 0.6667, 0.8333, 0.4126], ["C", 0.5, 1.0, 0.4126], ["C", 0.6667, 0.3333, 0.4126], ["C", 0.8333, 0.6667, 0.4126], ["C", 0.8333, 0.1667, 0.4126], ["Si", 1.0, 0.5, 0.372], ["Si", 0.1667, 0.8333, 0.372], ["Si", 0.0, 0.0, 0.372], ["Si", 0.1667, 0.3333, 0.372], ["Si", 0.3333, 0.6667, 0.372], ["Si", 0.3333, 0.1667, 0.372], ["Si", 0.5, 0.5, 0.372], ["Si", 0.6667, 0.8333, 0.372], ["Si", 0.5, 1.0, 0.372], ["Si", 0.6667, 0.3333, 0.372], ["Si", 0.8333, 0.6667, 0.372], ["Si", 0.8333, 0.1667, 0.372], ["C", 0.1667, 0.6667, 0.3584], ["C", 0.3333, 0.0, 0.3584], ["C", 0.1667, 0.1667, 0.3584], ["C", 0.3333, 0.5, 0.3584], ["C", 0.5, 0.8333, 0.3584], ["C", 0.5, 0.3333, 0.3584], ["C", 0.6667, 0.6667, 0.3584], ["C", 0.8333, 0.0, 0.3584], ["C", 0.6667, 0.1667, 0.3584], ["C", 0.8333, 0.5, 0.3584], ["C", 0.0, 0.8333, 0.3584], ["C", 0.0, 0.3333, 0.3584], ["H", 0.1667, 0.6667, 0.3355], ["H", 0.3333, 0.0, 0.3355], ["H", 0.1667, 0.1667, 0.3355], ["H", 0.3333, 0.5, 0.3355], ["H", 0.5, 0.8333, 0.3355], ["H", 0.5, 0.3333, 0.3355], ["H", 0.6667, 0.6667, 0.3355], ["H", 0.8333, 0.0, 0.3355], ["H", 0.6667, 0.1667, 0.3355], ["H", 0.8333, 0.5, 0.3355], ["H", 0.0, 0.8333, 0.3355], ["H", 0.0, 0.3333, 0.3355], ["Si", 0.9971, 0.4955, 0.0007], ["Si", 0.1672, 0.8332, 0.9993], ["Si", 0.0032, 0.9964, 0.0001], ["Si", 0.1642, 0.3305, 0.0012], ["Si", 0.3311, 0.666, 0.0001], ["Si", 0.3335, 0.1658, 0.0006], ["Si", 0.4953, 0.4942, 0.002], ["Si", 0.6665, 0.8303, 0.9997], ["Si", 0.498, 0.9933, 0.9984], ["Si", 0.6649, 0.3304, 0.9991], ["Si", 0.8289, 0.661, 0.9991], ["Si", 0.8304, 0.1597, 0.9988], ["C", 0.1642, 0.6654, 0.0133], ["C", 0.3334, 0.9987, 0.013], ["C", 0.166, 0.1649, 0.0138], ["C", 0.3304, 0.4984, 0.0137], ["C", 0.4998, 0.83, 0.0135], ["C", 0.499, 0.3298, 0.0144], ["C", 0.6638, 0.663, 0.0134], ["C", 0.8352, 0.9966, 0.0129], ["C", 0.6648, 0.1627, 0.0119], ["C", 0.8319, 0.4968, 0.0134], ["C", 0.998, 0.828, 0.0126], ["C", 0.9966, 0.3278, 0.0133], ["Si", 0.1661, 0.667, 0.0538], ["Si", 0.3337, 0.9999, 0.0536], ["Si", 0.1663, 0.1662, 0.0542], ["Si", 0.333, 0.5002, 0.0542], ["Si", 0.5, 0.8327, 0.0537], ["Si", 0.5, 0.3322, 0.0543], ["Si", 0.6661, 0.6662, 0.0539], ["Si", 0.8338, 0.9995, 0.0536], ["Si", 0.6661, 0.1659, 0.0531], ["Si", 0.833, 0.4995, 0.0537], ["Si", 0.9995, 0.8318, 0.0536], ["Si", 0.9988, 0.3318, 0.0539], ["C", 0.1667, 0.5, 0.0674], ["C", 0.3333, 0.8333, 0.0674], ["C", 0.1667, 1.0, 0.0674], ["C", 0.3333, 0.3333, 0.0674], ["C", 0.5, 0.6667, 0.0674], ["C", 0.5, 0.1667, 0.0674], ["C", 0.6667, 0.5, 0.0674], ["C", 0.8333, 0.8333, 0.0674], ["C", 0.6667, 1.0, 0.0674], ["C", 0.8333, 0.3333, 0.0674], ["C", 0.0, 0.6667, 0.0674], ["C", 0.0, 0.1667, 0.0674], ["Si", 0.1667, 0.5, 0.1081], ["Si", 0.3333, 0.8333, 0.1081], ["Si", 0.1667, 1.0, 0.1081], ["Si", 0.3333, 0.3333, 0.1081], ["Si", 0.5, 0.6667, 0.1081], ["Si", 0.5, 0.1667, 0.1081], ["Si", 0.6667, 0.5, 0.1081], ["Si", 0.8333, 0.8333, 0.1081], ["Si", 0.6667, 1.0, 0.1081], ["Si", 0.8333, 0.3333, 0.1081], ["Si", 0.0, 0.6667, 0.1081], ["Si", 0.0, 0.1667, 0.1081], ["C", 0.1667, 0.6667, 0.1216], ["C", 0.3333, 0.0, 0.1216], ["C", 0.1667, 0.1667, 0.1216], ["C", 0.3333, 0.5, 0.1216], ["C", 0.5, 0.8333, 0.1216], ["C", 0.5, 0.3333, 0.1216], ["C", 0.6667, 0.6667, 0.1216], ["C", 0.8333, 0.0, 0.1216], ["C", 0.6667, 0.1667, 0.1216], ["C", 0.8333, 0.5, 0.1216], ["C", 0.0, 0.8333, 0.1216], ["C", 0.0, 0.3333, 0.1216], ["Si", 0.1667, 0.6667, 0.1621], ["Si", 0.3333, 0.0, 0.1621], ["Si", 0.1667, 0.1667, 0.1621], ["Si", 0.3333, 0.5, 0.1621], ["Si", 0.5, 0.8333, 0.1621], ["Si", 0.5, 0.3333, 0.1621], ["Si", 0.6667, 0.6667, 0.1621], ["Si", 0.8333, 0.0, 0.1621], ["Si", 0.6667, 0.1667, 0.1621], ["Si", 0.8333, 0.5, 0.1621], ["Si", 0.0, 0.8333, 0.1621], ["Si", 0.0, 0.3333, 0.1621], ["C", 1.0, 0.5, 0.1755], ["C", 0.1667, 0.8333, 0.1755], ["C", 0.0, 0.0, 0.1755], ["C", 0.1667, 0.3333, 0.1755], ["C", 0.3333, 0.6667, 0.1755], ["C", 0.3333, 0.1667, 0.1755], ["C", 0.5, 0.5, 0.1755], ["C", 0.6667, 0.8333, 0.1755], ["C", 0.5, 1.0, 0.1755], ["C", 0.6667, 0.3333, 0.1755], ["C", 0.8333, 0.6667, 0.1755], ["C", 0.8333, 0.1667, 0.1755], ["Si", 1.0, 0.5, 0.2161], ["Si", 0.1667, 0.8333, 0.2161], ["Si", 0.0, 0.0, 0.2161], ["Si", 0.1667, 0.3333, 0.2161], ["Si", 0.3333, 0.6667, 0.2161], ["Si", 0.3333, 0.1667, 0.2161], ["Si", 0.5, 0.5, 0.2161], ["Si", 0.6667, 0.8333, 0.2161], ["Si", 0.5, 1.0, 0.2161], ["Si", 0.6667, 0.3333, 0.2161], ["Si", 0.8333, 0.6667, 0.2161], ["Si", 0.8333, 0.1667, 0.2161], ["C", 0.1667, 0.6667, 0.2297], ["C", 0.3333, 0.0, 0.2297], ["C", 0.1667, 0.1667, 0.2297], ["C", 0.3333, 0.5, 0.2297], ["C", 0.5, 0.8333, 0.2297], ["C", 0.5, 0.3333, 0.2297], ["C", 0.6667, 0.6667, 0.2297], ["C", 0.8333, 0.0, 0.2297], ["C", 0.6667, 0.1667, 0.2297], ["C", 0.8333, 0.5, 0.2297], ["C", 0.0, 0.8333, 0.2297], ["C", 0.0, 0.3333, 0.2297], ["H", 0.1667, 0.6667, 0.2526], ["H", 0.3333, 0.0, 0.2526], ["H", 0.1667, 0.1667, 0.2526], ["H", 0.3333, 0.5, 0.2526], ["H", 0.5, 0.8333, 0.2526], ["H", 0.5, 0.3333, 0.2526], ["H", 0.6667, 0.6667, 0.2526], ["H", 0.8333, 0.0, 0.2526], ["H", 0.6667, 0.1667, 0.2526], ["H", 0.8333, 0.5, 0.2526], ["H", 0.0, 0.8333, 0.2526], ["H", 0.0, 0.3333, 0.2526], ["O", 0.3448, 0.1934, 0.7151], ["O", 0.9994, 0.4787, 0.9657], ["Nb", 0.7463, 0.987, 0.9347], ["Nb", 0.1577, 0.0026, 0.9352], ["Al", 0.1542, 0.0027, 0.6419], ["Al", 0.6547, 0.4932, 0.9508], ["O", 0.0321, 0.9936, 0.965], ["Al", 0.6348, 0.5894, 0.7577], ["O", 0.827, 0.0559, 0.7574], ["O", 0.0423, 0.8548, 0.9049], ["O", 0.0885, 0.5999, 0.6811], ["Nb", 0.6735, 0.2046, 0.6529], ["O", 0.4861, 0.9671, 0.964], ["O", 0.8141, 0.5565, 0.8851], ["O", 0.9982, 0.9868, 0.7945], ["O", 0.8487, 0.2028, 0.6235], ["O", 0.1077, 0.7824, 0.7915], ["O", 0.6272, 0.3765, 0.8389], ["O", 0.1392, 0.0209, 0.7501], ["O", 0.553, 0.9719, 0.7342], ["Nb", 0.5379, 0.8544, 0.6517], ["O", 0.4874, 0.4731, 0.9664], ["O", 0.5499, 0.521, 0.8663], ["O", 0.3247, 0.6278, 0.7135], ["O", 0.3604, 0.6085, 0.8697], ["O", 0.1628, 0.1209, 0.6715], ["O", 0.5321, 0.0104, 0.6234], ["O", 0.531, 0.2332, 0.8892], ["O", 0.4262, 0.7994, 0.912], ["O", 0.6592, 0.3186, 0.6227], ["Al", 0.9942, 0.3536, 0.6442], ["O", 0.2416, 0.8879, 0.7201], ["O", 0.3704, 0.8253, 0.6747], ["Al", 0.3223, 0.3313, 0.9458], ["O", 0.8062, 0.645, 0.9644], ["O", 0.0361, 0.5185, 0.6246], ["Al", 0.6262, 0.4207, 0.8835], ["O", 0.0999, 0.9115, 0.845], ["O", 0.508, 0.5051, 0.6224], ["O", 0.3881, 0.4056, 0.6751], ["O", 0.5654, 0.8992, 0.7915], ["O", 0.5779, 0.4767, 0.9164], ["O", 0.6513, 0.7751, 0.9075], ["Nb", 0.6553, 0.6251, 0.6477], ["O", 0.3244, 0.1761, 0.9652], ["Nb", 0.14, 0.4611, 0.7142], ["O", 0.241, 0.5883, 0.8051], ["O", 0.5872, 0.7296, 0.6714], ["O", 0.8238, 0.1383, 0.9638], ["O", 0.8343, 0.7114, 0.839], ["O", 0.1591, 0.8422, 0.6212], ["O", 0.3314, 0.4841, 0.9238], ["O", 0.6453, 0.5125, 0.79], ["O", 0.1015, 0.3603, 0.6747], ["O", 0.1707, 0.6609, 0.9198], ["Nb", 0.2753, 0.7115, 0.8829], ["O", 0.1754, 0.3386, 0.9653], ["O", 0.8174, 0.6749, 0.6233], ["Nb", 0.146, 0.9568, 0.8082], ["O", 0.9331, 0.4761, 0.8016], ["O", 0.0291, 0.3653, 0.9108], ["Nb", 0.4911, 0.0461, 0.8919], ["O", 0.3531, 0.1042, 0.8096], ["Nb", 0.9669, 0.7312, 0.873], ["Nb", 0.6534, 0.5717, 0.8281], ["O", 0.9632, 0.9552, 0.7123], ["Al", 0.2142, 0.2969, 0.6601], ["Nb", 0.1846, 0.7318, 0.6549], ["O", 0.6778, 0.8388, 0.9647], ["O", 0.847, 0.3319, 0.6676], ["Nb", 0.9259, 0.9546, 0.7541], ["O", 0.0061, 0.9914, 0.623], ["O", 0.6474, 0.1804, 0.7844], ["Nb", 0.4986, 0.3538, 0.6979], ["O", 0.1652, 0.3299, 0.7302], ["O", 0.5429, 0.6626, 0.8206], ["O", 0.5538, 0.2226, 0.6796], ["O", 0.5816, 0.1011, 0.8456], ["O", 0.3611, 0.8929, 0.8651], ["O", 0.3111, 0.1458, 0.6239], ["O", 0.6592, 0.344, 0.9645], ["Nb", 0.4959, 0.6075, 0.8995], ["O", 0.1446, 0.8802, 0.6708], ["Nb", 0.4413, 0.7029, 0.7922], ["Nb", 0.3697, 0.8221, 0.7261], ["O", 0.0553, 0.516, 0.7447], ["Nb", 0.1298, 0.4756, 0.9383], ["Nb", 0.163, 0.0135, 0.7094], ["O", 0.6629, 0.0244, 0.6692], ["Nb", 0.5581, 0.1969, 0.8175], ["O", 0.4906, 0.6246, 0.7625], ["O", 0.3149, 0.669, 0.9651], ["O", 0.6507, 0.8171, 0.6217], ["O", 0.7954, 0.7595, 0.7553], ["O", 0.5905, 0.4699, 0.7289], ["O", 0.3338, 0.9813, 0.9197], ["Al", 0.3329, 0.8256, 0.9446], ["O", 0.6579, 0.0637, 0.9066], ["O", 0.3403, 0.7089, 0.6254], ["O", 0.0882, 0.6614, 0.8642], ["O", 0.6774, 0.5141, 0.6733], ["Al", 0.6586, 0.0399, 0.7665], ["O", 0.1524, 0.3273, 0.6252], ["O", 0.227, 0.1814, 0.9196], ["Nb", 0.089, 0.5928, 0.7839], ["O", 0.3188, 0.7577, 0.7627], ["O", 0.9034, 0.0177, 0.9189], ["O", 0.1858, 0.8504, 0.9635]]}, "definitions": "The barrier for holes is the channel's valence edge less the insulator's, and that for electrons is the insulator's conduction edge less the channel's. By our own rule, the glass's valence edge passes over one filled level for every 20 anions, which in oxides usually puts it 0.2 to 0.7 eV under the highest, and with nitrogen can put it further. Its conduction edge passes over up to as many empty levels that are spread over fewer than ten atoms.", "run_times": ["r²SCAN and HSE06 on the channel's crystal (8 atoms): 8 s on 16 vCPUs (Intel Xeon).", "melt, quench and vibrations of the glass with PET-MAD, 6 runs (96 atoms): 1,932 to 2,363 s each on 4 vCPUs (AMD EPYC).", "r²SCAN relaxation of the glass in the DFT code, 6 runs (96 atoms): 235 to 810 s each on 16 vCPUs (AMD EPYC, Intel Xeon).", "levels of the glass in the DFT code, once with HSE06 and twice with dielectric-dependent PBE0, 6 runs (96 atoms): 204 to 432 s each on 16 vCPUs (AMD EPYC, Intel Xeon).", "melt and quench of the insulator on the channel with PET-MAD, 10 runs (276 atoms): 1,043 to 2,283 s each on 16 vCPUs (AMD EPYC).", "r²SCAN relaxation of the stack in the DFT code, 10 runs (372 atoms): 255 to 457 s each on 16 vCPUs (AMD EPYC, Intel Xeon)."]}